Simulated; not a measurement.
{"formula": "Sr3SiO", "space_group": "Pm-3m", "property": "relaxed structure and formation energy", "method": {"name": "r²SCAN+rVV10", "program": "dft", "known_error": "On compounds with a large volume per atom in our tests, it missed measured formation enthalpies by 0.06 eV per atom and volumes by 1.7% on average. Its competing phases and elements may have used one too. Put on one zero, their energies agreed within 0.13 meV per atom in nine of ten, but about one magnetic run in fifty ended in another state."}, "notes": ["A learned potential took the relaxation's first steps, and DFT finished it. No distortion of lower symmetry was looked for, except any that an order of spins or orbitals brings, so the crystal may be unstable against one.", "The hull is built from a list of measured and predicted phases of these elements, in the same method. Most of those were relaxed by a learned potential and then loosely by DFT, which in a few left the potential's cell as it was."], "caution": "Some of these results are doubtful; see the notes after them.", "values": {"formation_energy_eV_per_atom": -1.517, "energy_above_hull_meV_per_atom": 12, "cohesive_energy_eV_per_atom": 4.22, "band_gap_eV": 0.0, "states_at_fermi_level_per_eV_per_atom": 0.004, "unenhanced_sommerfeld_coefficient_mJ_per_K2_per_mol_of_atoms": 0.008, "density_g_per_cm3": 4.04, "volume_Å3_per_atom": 25.22, "magnetic_order": "none", "dimensions_of_bonding": 3, "is_polar": false, "nearest_neighbours_Å": {"Sr–O": 2.51, "Sr–Si": 3.55}, "neighbours": {"Sr": "2 O at 2.51 Å (180° apart), 8 Sr at 3.55 Å and 4 Si at 3.55 Å", "Si": "12 Sr at 3.55 Å [cuboctahedron]", "O": "6 Sr at 2.51 Å [OSr₆ octahedron]"}, "lowest_mixture_of_other_formulas": [{"formula": "Sr2Si", "space_group": "Pnma", "share_of_atoms": 0.6, "formation_energy_eV_per_atom": -0.48, "structure_is_from": "the Materials Project"}, {"formula": "SrO", "space_group": "Fm-3m", "share_of_atoms": 0.4, "formation_energy_eV_per_atom": -3.043, "structure_is_from": "the Materials Project"}], "energy_above_that_mixture_meV_per_atom": -12}, "measured": ["Measured on Sr3SiO (Pnma): band gap 0.84 eV (powder, diffuse reflectance).", "Measured on Sr3SiO (Pnma): optical gap 0.84 eV (from a Tauc plot for a direct gap, at room temperature, by diffuse reflectance, on a pressed powder).", "Measured on Sr3SiO (Pnma): volume 25.54 Å³/atom (diffraction)."], "structure": {"cell": {"a": 5.015}, "sites": [["Sr", "3c", 0, 0.5, 0.5], ["Si", "1a", 0, 0, 0], ["O", "1b", 0.5, 0.5, 0.5]], "relaxed_in": "r²SCAN+rVV10", "before_relaxation": {"source": "a calculated one from the Open Quantum Materials Database", "space_group": "Pm-3m", "cell": {"a": 5.035}, "sites": [["Sr", "3c", 0, 0.5, 0.5], ["Si", "1a", 0, 0, 0], ["O", "1b", 0.5, 0.5, 0.5]]}}, "notes_on_the_results": {"notes": ["The states at the Fermi level are averaged over about 0.1 eV. The mesh of k-points doesn't resolve so few, so they and the Sommerfeld coefficient are only rough.", "The formation energy is relative to fcc Sr (ferromagnetic in r²SCAN+rVV10, unlike the real metal; the moments lower it by about 8 meV per atom), diamond Si and O₂ molecules.", "The crystal lies 12 meV per atom above another structure of this formula, a measured one (COD 1535969) in space group Pnma. That structure has a formation energy of −1.528 eV per atom and 25.3 Å³ per atom, and is listed with 20 atoms in its primitive cell. On its own mesh of k-points, that structure's gap is 0.5 eV in r²SCAN+rVV10 (a full calculation, which looks between those k-points, may find it up to 1 eV narrower, or closed).", "The relaxed crystal is itself among the listed phases, one built by analogy with a form of Sr₃SnO.", "No moments survive from a start with parallel spins.", "Any gap is under 0.05 eV, as the valence and conduction bands touch or nearly do.", "Its bands, in r²SCAN+rVV10, touch or overlap only slightly, and that functional can close a real gap."]}, "run_times": {"relaxation_and_ground_state": ["The learned potential PET-MAD, first guess at the structure, which DFT may not use (5 atoms): 12 s on 4 vCPUs (AMD EPYC).", "r²SCAN+rVV10 single point, 3 runs (5 atoms): from 6 s (5×5×5 k-mesh, spin-polarised) to 9 s (256 k-points, spin-polarised, light settings) on 4 vCPUs (AMD EPYC), summing to 22 s.", "r²SCAN+rVV10 relaxation, 2 runs (5 atoms): 8 s (686 k-points, 2 steps) and 13 s (500 k-points, 4 steps) on 4 vCPUs (AMD EPYC).", "r²SCAN+rVV10 single point with band energies, 2 runs (5 atoms, 500 k-points): 7 s (bands at 2 k-points) and 25 s (bands at 100 k-points) on 4 vCPUs (AMD EPYC).", "r²SCAN+rVV10 single point with band energies (5 atoms, 500 k-points, bands at 231 k-points): 10 s on 16 vCPUs (AMD EPYC).", "Together these used 8.5 vCPU-minutes."]}}